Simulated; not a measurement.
{"material": "amorphous Ni₂₉Ti₂₇Cu₂₂P₂₂", "family": "amorphous metals", "design": {"base": "Ni", "second": "Cu", "second_percent": 22, "third": "P", "third_percent": 22, "fourth": "Ti", "fourth_percent": 27}, "nominal_atomic_percent": {"Cu": 22.0, "Ni": 29.0, "P": 22.0, "Ti": 27.0}, "method": "One cell of this glass, which learned potentials quenched from the melt and DFT then relaxed. One cell's values scatter about the glass's. So fast a quench leaves more disorder than a real glass has, and the composition may really crystallise or unmix. VASP then calculated the cells in r²SCAN at one k-point, without spin. A cell counts as relaxed if no force is over 0.15 eV/Å. For the moduli, our DFT code relaxed the atoms of this cell further, to a tolerance of 0.01 eV/Å, in r²SCAN at one k-point, at VASP's volume and with spin treated as in VASP. No atom moved by more than 0.06 Å. Our DFT code then relaxed the atoms again under each of six strains, at ±1%. A cell gives no moduli if an atom then moves by over 0.15 Å. One k-point is coarse for a metal, so a finer mesh could move the moduli either way. The moduli are Voigt's averages, an upper bound. Neighbours are counted within the mean of their solid-angle shells (but within 0.4 Å of the sum of their covalent radii for a pair of B or P with B, Si, P or Ge), and their means are over the atoms. The mean bond length averages each kind of bond's median. The formation energy is from the elements' crystals and molecules, whose runs had their own cutoff and k-meshes, with no correction.", "check_against_measurements": {"summary": "Against measurements on amorphous metals, this method's mean error, and its root-mean-square error in a change, were: density 3% high and 9% (31 cases); Young's modulus 9% low and 17% (58 cases, and 2 with no value). Over amorphous materials of all sorts, they were 1% high and 2% for 50 bond lengths, and 1% high and 13% for 53 coordination numbers. No formation energy or thermal conductivity was compared. Magnetisations were compared almost only for alloys rich in Fe, Co and Ni. The spins start parallel, so a dilute alloy can keep a moment here and really be no ferromagnet, as Co₄₅Y₅₅ did, with 0.12 T. Moduli for which DFT relaxed the atoms under strain, as here, weren't compared with measurements. In those that were, a learned potential proposed how the atoms shift, which relaxes them less fully, and so gives stiffer values. So this record's method is probably further below measured moduli, on average, than that comparison shows.", "properties": {"density": {"bar": "missed, with an error in a change of 9%, against a bar of 5.5% and 80% for predicting no change", "least_change_taken_as_resolved": "10%"}, "Young's modulus": {"bar": "unchecked", "least_change_taken_as_resolved": "22%"}}}, "atoms_in_the_cell": {"Cu": 22, "Ni": 29, "P": 22, "Ti": 27}, "density_g_per_cm3": 6.558, "youngs_modulus_gpa": 121.922, "mean_coordination": 11.66, "mean_bond_length_angstrom": 2.613, "formation_energy_ev_per_atom": -0.536, "bulk_modulus_gpa": 159.705, "shear_modulus_gpa": 44.407, "failures": [], "structure_from_the_learned_potential": {"cubic_cell_side_angstrom": 10.896, "positions_angstrom": {"Cu": [[2.224, 10.465, 5.806], [0.527, 6.222, 8.365], [10.77, 7.568, 2.269], [0.299, 5.182, 3.121], [10.616, 1.462, 0.831], [5.529, 3.081, 7.797], [9.577, 9.485, 8.032], [8.903, 5.445, 10.505], [8.084, 9.149, 10.02], [6.806, 6.074, 0.915], [10.116, 0.218, 9.761], [0.281, 6.679, 10.869], [10.367, 9.176, 0.264], [8.991, 9.289, 3.021], [0.163, 10.288, 2.216], [9.596, 7.47, 9.258], [8.795, 7.555, 0.87], [1.894, 4.518, 9.799], [2.697, 1.823, 4.87], [9.106, 5.508, 2.026], [0.945, 8.857, 9.25], [7.237, 6.858, 8.817]], "Ni": [[6.645, 4.46, 9.781], [8.985, 2.885, 1.922], [3.388, 3.318, 6.645], [8.819, 4.935, 8.18], [7.951, 0.69, 8.775], [1.645, 1.508, 7.087], [1.82, 4.233, 4.784], [6.735, 8.626, 1.168], [1.154, 8.783, 4.11], [8.99, 7.043, 6.937], [4.053, 4.736, 8.713], [5.207, 6.473, 5.03], [9.942, 7.282, 4.541], [1.26, 3.86, 7.548], [5.439, 0.703, 8.065], [8.711, 9.108, 5.614], [8.879, 2.695, 10.228], [6.208, 9.042, 5.058], [2.133, 5.624, 1.081], [4.899, 6.985, 7.645], [3.448, 1.968, 2.546], [2.146, 0.008, 3.319], [5.136, 8.301, 3.091], [1.817, 8.314, 1.082], [5.407, 8.458, 9.8], [0.667, 2.268, 9.583], [4.99, 1.632, 5.778], [2.017, 2.813, 0.691], [7.41, 1.893, 6.558]], "P": [[0.465, 2.665, 5.568], [6.532, 10.069, 2.717], [1.341, 0.301, 8.8], [3.054, 8.957, 2.818], [10.595, 4.163, 9.119], [3.265, 9.11, 10.549], [8.813, 0.182, 6.667], [5.274, 6.178, 9.898], [4.022, 1.8, 0.466], [2.696, 7.94, 7.588], [6.881, 7.342, 6.298], [9.434, 0.916, 2.947], [6.582, 2.592, 4.645], [2.376, 4.011, 2.582], [1.156, 6.621, 4.844], [4.907, 4.922, 6.597], [4.89, 10.375, 6.259], [8.909, 5.349, 4.307], [7.679, 3.063, 8.362], [7.204, 3.508, 0.84], [5.285, 5.975, 2.853], [6.252, 10.468, 9.811]], "Ti": [[7.567, 0.273, 4.54], [2.631, 5.779, 6.609], [6.075, 1.968, 10.161], [1.946, 0.253, 0.344], [6.85, 9.43, 7.557], [9.104, 2.874, 4.526], [2.892, 6.454, 3.222], [7.024, 4.412, 3.127], [4.504, 4.319, 0.895], [3.534, 8.406, 5.337], [7.47, 7.325, 3.627], [4.422, 3.885, 4.243], [10.732, 0.12, 4.962], [4.802, 10.434, 0.988], [3.474, 10.066, 8.325], [4.356, 7.378, 1.001], [6.083, 1.81, 2.286], [0.008, 4.08, 0.691], [4.47, 0.028, 3.907], [9.916, 2.236, 7.546], [0.367, 8.219, 6.545], [7.334, 4.739, 6.177], [2.86, 6.822, 9.733], [8.09, 0.344, 0.833], [0.767, 2.137, 3.069], [3.22, 2.294, 9.028], [10.461, 5.098, 6.183]]}}, "structure_relaxed_by_dft": {"cubic_cell_side_angstrom": 10.871, "positions_angstrom": {"Cu": [[2.12, 10.424, 5.823], [0.618, 6.225, 8.377], [10.828, 7.507, 2.281], [0.208, 5.037, 3.202], [10.626, 1.501, 0.743], [5.493, 3.015, 7.731], [9.523, 9.424, 8.045], [8.821, 5.439, 10.528], [8.104, 9.165, 10.042], [6.792, 6.161, 0.915], [10.12, 0.241, 9.682], [0.278, 6.704, 10.838], [10.403, 9.144, 0.164], [8.953, 9.248, 3.074], [0.095, 10.254, 2.138], [9.567, 7.398, 9.19], [8.808, 7.584, 0.909], [1.94, 4.482, 9.744], [2.681, 1.806, 4.88], [9.109, 5.552, 2.035], [0.982, 8.81, 9.148], [7.219, 6.815, 8.777]], "Ni": [[6.613, 4.421, 9.822], [9.084, 2.943, 1.926], [3.396, 3.312, 6.643], [8.8, 4.915, 8.215], [7.955, 0.702, 8.733], [1.591, 1.498, 7.098], [1.808, 4.179, 4.796], [6.758, 8.672, 1.207], [1.026, 8.805, 4.153], [8.914, 7.014, 6.88], [4.101, 4.702, 8.718], [5.098, 6.522, 5.036], [9.896, 7.282, 4.51], [1.267, 3.873, 7.49], [5.46, 0.658, 7.972], [8.761, 9.129, 5.639], [8.89, 2.736, 10.161], [6.21, 8.975, 5.065], [2.113, 5.598, 1.068], [4.847, 7.014, 7.678], [3.444, 1.922, 2.545], [2.044, 10.865, 3.341], [5.059, 8.308, 3.092], [1.83, 8.326, 1.034], [5.473, 8.439, 9.823], [0.711, 2.246, 9.496], [5.007, 1.629, 5.618], [2.034, 2.832, 0.682], [7.431, 1.92, 6.525]], "P": [[0.474, 2.619, 5.544], [6.504, 10.096, 2.737], [1.434, 0.273, 8.839], [2.949, 8.915, 2.847], [10.598, 4.141, 9.073], [3.336, 9.09, 10.544], [8.817, 0.194, 6.699], [5.297, 6.169, 9.894], [4.021, 1.841, 0.477], [2.671, 7.904, 7.604], [6.781, 7.248, 6.332], [9.387, 0.902, 2.926], [6.622, 2.653, 4.624], [2.38, 3.968, 2.593], [1.138, 6.603, 4.826], [4.903, 4.938, 6.596], [4.896, 10.34, 6.209], [8.832, 5.379, 4.332], [7.622, 3.085, 8.343], [7.217, 3.325, 0.824], [5.254, 5.935, 2.89], [6.286, 10.448, 9.765]], "Ti": [[7.488, 0.273, 4.602], [2.654, 5.768, 6.573], [6.031, 1.948, 10.082], [1.99, 0.243, 0.489], [6.874, 9.362, 7.53], [9.126, 2.925, 4.459], [2.868, 6.418, 3.221], [7.029, 4.391, 3.025], [4.456, 4.354, 0.877], [3.457, 8.382, 5.341], [7.37, 7.285, 3.552], [4.423, 3.894, 4.235], [10.621, 0.122, 4.911], [4.863, 10.442, 0.938], [3.53, 10.003, 8.325], [4.371, 7.369, 1.027], [6.011, 1.773, 2.338], [0.029, 4.14, 0.655], [4.38, 10.828, 3.881], [9.873, 2.292, 7.484], [0.337, 8.157, 6.552], [7.31, 4.707, 6.173], [2.888, 6.789, 9.751], [8.058, 0.479, 0.855], [0.762, 2.126, 3.017], [3.238, 2.265, 8.993], [10.43, 5.12, 6.191]]}}, "run_times": ["tight r²SCAN relaxation in our DFT code, 6 runs (100 atoms): 29 to 57 s each on 16 vCPUs (AMD EPYC, Intel Xeon).", "r²SCAN relaxations in our DFT code at a strain of each sign, 27 runs (100 atoms): 56 to 171 s each on 16 vCPUs (AMD EPYC, Intel Xeon)."]}